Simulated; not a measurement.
{"formula": "Mn2InPaO6", "space_group": "R3", "property": "refractive index and optical absorption", "method": {"name": "r²SCAN+U by independent particles, moved to HSE06's gap, without excitons, local fields, phonons or spin–orbit coupling", "program": "dft", "known_error": "We have no test on magnets, and in our tests on 54 other crystals with direct gaps over 1.2 eV, it missed the refractive index measured below the gap by 3% on average."}, "notes": ["In a magnet one shift for all transitions is crude, and those within an ion's own shell, which colour many such crystals, are missing. If p, d or f levels of Pa form a band edge, spin–orbit coupling mixes them, which can brighten a weak or forbidden transition, though not one that parity forbids. r²SCAN+U misplaces the f levels of Pa, so the transitions from or to them are unreliable.", "Spin–orbit coupling, which is left out, narrows the band gap by an estimated 0.07 eV, and may move the onsets by as much.", "The onsets share the error of HSE06's gap. In our tests on eight chalcogenides of divalent manganese, HSE06 missed the measured gap by 0.3 eV on average, and was about 1 eV too narrow in the one oxide.", "Coordinates of k are in the reciprocal axes of the conventional cell.", "The remaining notes are on the crystal's structure and ground state.", "Few compounds of Pa have been made, so a missing competing phase is likelier than usual.", "In our tests on oxides of divalent Mn or Ni, the gap in r²SCAN with a U was mostly too narrow, by up to 1.8 eV.", "r²SCAN+U can choose the wrong magnetic order, or give one to a crystal that really has none."], "structure": {"cell": {"a": 5.536, "c": 14.766}, "sites": [["Mn", "3a", 0, 0, 0], ["Mn", "3a", 0, 0, 0.5004], ["In", "3a", 0, 0, 0.7153], ["Pa", "3a", 0, 0, 0.2148], ["O", "9b", -0.0044, 0.6971, 0.6158], ["O", "9b", 0.0367, 0.3609, 0.7831]], "relaxed_in": "r²SCAN+U (U = 1.7 eV on Mn)", "starting_structure": "a calculated one from the Alexandria database"}, "values": {"refractive_index_at_long_wavelengths": 2.03, "electronic_permittivity": 4.12, "refractive_index_at_589_nm": 2.08, "refractive_index_at_589_nm_by_polarisation": {"across c": 2.09, "along c": 2.05}, "birefringence_at_long_wavelengths": 0.033, "birefringence_at_589_nm": 0.037, "abbe_number": 29, "onset_of_direct_absorption_at_1_per_μm_eV": 3.96, "onset_above_band_gap_eV": 0.27, "onset_of_direct_absorption_at_10_per_μm_eV": 4.48, "direct_absorption_at_589_nm_per_μm": 0, "efficiency_of_an_ideal_solar_cell_0.5_μm_thick_by_direct_absorption_percent": 0.1}, "ground_state": {"method": "r²SCAN+U", "program": "dft", "energy_above_hull_meV_per_atom": 48, "magnetic_order": "ferrimagnetic"}, "notes_on_the_results": {"notes": ["Every transition is moved up by 1.24 eV, which makes the least direct gap 3.87 eV, as in HSE06. The band gap in HSE06 is 3.69 eV, and without a phonon or the flip of a spin nothing is absorbed between the two.", "The transition across r²SCAN+U's least direct gap, at the zone-boundary point k = (0.5, 0, 0.5), is forbidden or nearly so: its Kane energy 2|p|²/m is under 0.01 eV. No transition at that point up to 3.0 eV higher has a mean Kane energy of 1 eV.", "The polarisations' onsets lie close together: their spread, from where one reaches 1 per μm to where all do, is 0.04 eV.", "Up to 11 eV, the mean ε₂, smoothed by 0.1 eV, has peaks of 2.5 at 4.7 eV, 4.0 at 6.8 eV and 4.8 at 8.5 eV.", "The remaining notes are on the crystal's structure and ground state.", "Its opposed Mn moments are equal, as in an antiferromagnet, and it counts as ferrimagnetic only because no symmetry relates their sites."]}, "run_times": {"this_property": ["HSE06 single point with band energies (10 atoms, 4×4×4 k-mesh, bands at 1 k-point, spin-polarised): 51 s on 16 vCPUs (Intel Xeon).", "r²SCAN+U single point with independent-particle optics, 2 runs (10 atoms, 7×7×7 k-mesh, spin-polarised): 28 s (1 k-point for the optics, 38 empty bands) and 5.4 min (52 empty bands, k·p interpolation between the k-points) on 16 vCPUs (Intel Xeon).", "Together these used 1.8 vCPU-hours."]}}